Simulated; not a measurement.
{"material": "amorphous P₂Sn₂O₉ on 4H-SiC", "family": "amorphous insulators on GaN and silicon carbide", "design": {"channel": "4H-SiC", "host": "Sn", "guest": "P", "share": 0.5, "nitrogen": 0}, "what": "one periodic stack of amorphous P₂Sn₂O₉ and 4H-SiC(0001), with two interfaces", "formula": "Sn16C120H24O84P16Si120", "method": "Quenched from the melt with the learned potential PET-MAD, and partly relaxed in r²SCAN with the channel's inner planes held. The barriers use this stack's line-up, HSE06 edges for the channel, and dielectric-dependent PBE0 edges for the vibrating glass. The channel is two mirrored halves, whose backs are capped with hydrogen and face each other across a gap.", "check_against_measurements": {"summary": "Barriers for holes were compared with 18 photoemission values from three groups, mostly of simple oxides on GaN. A change of insulator within one group's values was 0.63 eV off, against 1.03 eV for predicting no change, but among the metal oxides alone it was hardly better than predicting no change. Barriers for electrons failed the same check (1.6 eV off, no better than no change), and oxynitrides, the interface's own dipole and the other properties are unchecked.", "properties": {"barrier for holes": {"bar": "missed, with an error in a change of 0.63 eV, where 0.5 was allowed and predicting no change gives 1.03", "least_change_taken_as_resolved": "0.65 eV"}}, "failed": {"barrier for electrons": "an error in a change of 1.63 eV, against a bar of 0.50 and 1.60 for predicting no change"}}, "known_limit": "Against 12 measured cases on GaN and SiC, ten of this method's conduction edges were within about 0.8 eV, as often high as low. MgO's was about 3 eV too low, and that of an oxide of Al and Ti 1.5 eV too high. So a change in the barrier for electrons between insulators was no better than predicting none.", "caveats": ["By our own rule, a cell is partly crystallised if its cations' strongest Bragg peak is over half a perfect crystal's. Glassy ones have 0.15 to 0.4 of it, and some lie between.", "The hybrid's gaps of these glasses can miss those of real films by about 2 eV either way. Silica's is 9.9 eV against a measured 8.9 (Afanas'ev and Stesmans, 2000), and MgO's barriers on GaN are 2.3 eV for holes and 0.1 for electrons, against a measured 1.2 and 2.8 (Supardan and colleagues, 2019)."], "quench_ps": 13.8, "partly_crystallised": false, "strongest_bragg_peak_of_the_cations": 0.205, "barriers_ev": {"electrons": -0.517, "holes": 3.457}, "r2scan_gap_at_one_k_point_ev": 1.086, "largest_force_left_ev_angstrom": 0.629, "structure_from_learned_potential": {"lattice_angstrom": [[9.228, 5.328, 0.0], [-9.228, 5.328, 0.0], [0.0, 0.0, 47.372]], "sites_fractional": [["Si", 0.0012, 0.5019, 0.5757], ["Si", 0.1617, 0.833, 0.579], ["Si", 0.0028, 0.0081, 0.5783], ["Si", 0.1644, 0.3393, 0.5778], ["Si", 0.3402, 0.6755, 0.5792], ["Si", 0.3364, 0.1767, 0.5794], ["Si", 0.4997, 0.5059, 0.5782], ["Si", 0.6664, 0.8437, 0.5784], ["Si", 0.496, 0.0013, 0.5787], ["Si", 0.6641, 0.3394, 0.5803], ["Si", 0.8336, 0.6716, 0.5776], ["Si", 0.835, 0.1742, 0.5777], ["C", 0.1682, 0.6711, 0.5655], ["C", 0.3281, 0.0029, 0.5664], ["C", 0.1678, 0.1734, 0.5656], ["C", 0.332, 0.5038, 0.5654], ["C", 0.5008, 0.8393, 0.5637], ["C", 0.5016, 0.3394, 0.5648], ["C", 0.6681, 0.6735, 0.5657], ["C", 0.8372, 0.0078, 0.5654], ["C", 0.666, 0.1719, 0.5664], ["C", 0.8332, 0.5038, 0.5655], ["C", 0.9996, 0.8386, 0.5653], ["C", 0.9999, 0.3364, 0.5631], ["Si", 0.1677, 0.6681, 0.5254], ["Si", 0.332, 0.0001, 0.526], ["Si", 0.1671, 0.168, 0.5255], ["Si", 0.333, 0.5005, 0.5256], ["Si", 0.5, 0.8341, 0.5251], ["Si", 0.5003, 0.3341, 0.5255], ["Si", 0.6667, 0.6677, 0.5256], ["Si", 0.834, 0.0015, 0.5254], ["Si", 0.6663, 0.1675, 0.526], ["Si", 0.8325, 0.5001, 0.5253], ["Si", 0.0001, 0.8345, 0.5253], ["Si", 0.0, 0.3334, 0.5243], ["C", 0.1667, 0.5, 0.5122], ["C", 0.3333, 0.8333, 0.5122], ["C", 0.1667, 1.0, 0.5122], ["C", 0.3333, 0.3333, 0.5122], ["C", 0.5, 0.6667, 0.5122], ["C", 0.5, 0.1667, 0.5122], ["C", 0.6667, 0.5, 0.5122], ["C", 0.8333, 0.8333, 0.5122], ["C", 0.6667, 1.0, 0.5122], ["C", 0.8333, 0.3333, 0.5122], ["C", 0.0, 0.6667, 0.5122], ["C", 0.0, 0.1667, 0.5122], ["Si", 0.1667, 0.5, 0.4722], ["Si", 0.3333, 0.8333, 0.4722], ["Si", 0.1667, 1.0, 0.4722], ["Si", 0.3333, 0.3333, 0.4722], ["Si", 0.5, 0.6667, 0.4722], ["Si", 0.5, 0.1667, 0.4722], ["Si", 0.6667, 0.5, 0.4722], ["Si", 0.8333, 0.8333, 0.4722], ["Si", 0.6667, 1.0, 0.4722], ["Si", 0.8333, 0.3333, 0.4722], ["Si", 0.0, 0.6667, 0.4722], ["Si", 0.0, 0.1667, 0.4722], ["C", 0.1667, 0.6667, 0.4589], ["C", 0.3333, 0.0, 0.4589], ["C", 0.1667, 0.1667, 0.4589], ["C", 0.3333, 0.5, 0.4589], ["C", 0.5, 0.8333, 0.4589], ["C", 0.5, 0.3333, 0.4589], ["C", 0.6667, 0.6667, 0.4589], ["C", 0.8333, 0.0, 0.4589], ["C", 0.6667, 0.1667, 0.4589], ["C", 0.8333, 0.5, 0.4589], ["C", 0.0, 0.8333, 0.4589], ["C", 0.0, 0.3333, 0.4589], ["Si", 0.1667, 0.6667, 0.419], ["Si", 0.3333, 0.0, 0.419], ["Si", 0.1667, 0.1667, 0.419], ["Si", 0.3333, 0.5, 0.419], ["Si", 0.5, 0.8333, 0.419], ["Si", 0.5, 0.3333, 0.419], ["Si", 0.6667, 0.6667, 0.419], ["Si", 0.8333, 0.0, 0.419], ["Si", 0.6667, 0.1667, 0.419], ["Si", 0.8333, 0.5, 0.419], ["Si", 0.0, 0.8333, 0.419], ["Si", 0.0, 0.3333, 0.419], ["C", 1.0, 0.5, 0.4059], ["C", 0.1667, 0.8333, 0.4059], ["C", 0.0, 0.0, 0.4059], ["C", 0.1667, 0.3333, 0.4059], ["C", 0.3333, 0.6667, 0.4059], ["C", 0.3333, 0.1667, 0.4059], ["C", 0.5, 0.5, 0.4059], ["C", 0.6667, 0.8333, 0.4059], ["C", 0.5, 1.0, 0.4059], ["C", 0.6667, 0.3333, 0.4059], ["C", 0.8333, 0.6667, 0.4059], ["C", 0.8333, 0.1667, 0.4059], ["Si", 1.0, 0.5, 0.3659], ["Si", 0.1667, 0.8333, 0.3659], ["Si", 0.0, 0.0, 0.3659], ["Si", 0.1667, 0.3333, 0.3659], ["Si", 0.3333, 0.6667, 0.3659], ["Si", 0.3333, 0.1667, 0.3659], ["Si", 0.5, 0.5, 0.3659], ["Si", 0.6667, 0.8333, 0.3659], ["Si", 0.5, 1.0, 0.3659], ["Si", 0.6667, 0.3333, 0.3659], ["Si", 0.8333, 0.6667, 0.3659], ["Si", 0.8333, 0.1667, 0.3659], ["C", 0.1667, 0.6667, 0.3526], ["C", 0.3333, 0.0, 0.3526], ["C", 0.1667, 0.1667, 0.3526], ["C", 0.3333, 0.5, 0.3526], ["C", 0.5, 0.8333, 0.3526], ["C", 0.5, 0.3333, 0.3526], ["C", 0.6667, 0.6667, 0.3526], ["C", 0.8333, 0.0, 0.3526], ["C", 0.6667, 0.1667, 0.3526], ["C", 0.8333, 0.5, 0.3526], ["C", 0.0, 0.8333, 0.3526], ["C", 0.0, 0.3333, 0.3526], ["H", 0.1667, 0.6667, 0.33], ["H", 0.3333, 0.0, 0.33], ["H", 0.1667, 0.1667, 0.33], ["H", 0.3333, 0.5, 0.33], ["H", 0.5, 0.8333, 0.33], ["H", 0.5, 0.3333, 0.33], ["H", 0.6667, 0.6667, 0.33], ["H", 0.8333, 0.0, 0.33], ["H", 0.6667, 0.1667, 0.33], ["H", 0.8333, 0.5, 0.33], ["H", 0.0, 0.8333, 0.33], ["H", 0.0, 0.3333, 0.33], ["Si", 0.0025, 0.5048, 0.999], ["Si", 0.1707, 0.8343, 0.9983], ["Si", 0.9935, 0.9989, 0.9991], ["Si", 0.1735, 0.3382, 0.9997], ["Si", 0.3311, 0.6668, 0.0017], ["Si", 0.3331, 0.1673, 0.9986], ["Si", 0.4998, 0.5028, 0.9994], ["Si", 0.6596, 0.8279, 0.9993], ["Si", 0.5066, 0.002, 0.9989], ["Si", 0.6701, 0.3331, 0.9996], ["Si", 0.8307, 0.6614, 0.9977], ["Si", 0.8431, 0.1706, 0.0017], ["C", 0.1659, 0.6687, 0.0141], ["C", 0.3375, 0.0026, 0.0122], ["C", 0.1641, 0.1648, 0.0126], ["C", 0.3352, 0.5018, 0.0146], ["C", 0.499, 0.8344, 0.014], ["C", 0.501, 0.334, 0.0123], ["C", 0.668, 0.6666, 0.0131], ["C", 0.8298, 0.9975, 0.0134], ["C", 0.6723, 0.1679, 0.0133], ["C", 0.8342, 0.4996, 0.0135], ["C", 0.9998, 0.8339, 0.011], ["C", 0.006, 0.3385, 0.0134], ["Si", 0.1662, 0.667, 0.0531], ["Si", 0.3341, 0.0003, 0.0522], ["Si", 0.1661, 0.166, 0.0525], ["Si", 0.3337, 0.5002, 0.0534], ["Si", 0.4999, 0.8337, 0.0531], ["Si", 0.5003, 0.3337, 0.0524], ["Si", 0.6669, 0.6664, 0.0525], ["Si", 0.8324, 0.999, 0.0531], ["Si", 0.6675, 0.1668, 0.053], ["Si", 0.8334, 0.5001, 0.0527], ["Si", 0.9998, 0.8334, 0.0519], ["Si", 0.0014, 0.335, 0.053], ["C", 0.1667, 0.5, 0.0663], ["C", 0.3333, 0.8333, 0.0663], ["C", 0.1667, 1.0, 0.0663], ["C", 0.3333, 0.3333, 0.0663], ["C", 0.5, 0.6667, 0.0663], ["C", 0.5, 0.1667, 0.0663], ["C", 0.6667, 0.5, 0.0663], ["C", 0.8333, 0.8333, 0.0663], ["C", 0.6667, 1.0, 0.0663], ["C", 0.8333, 0.3333, 0.0663], ["C", 0.0, 0.6667, 0.0663], ["C", 0.0, 0.1667, 0.0663], ["Si", 0.1667, 0.5, 0.1063], ["Si", 0.3333, 0.8333, 0.1063], ["Si", 0.1667, 1.0, 0.1063], ["Si", 0.3333, 0.3333, 0.1063], ["Si", 0.5, 0.6667, 0.1063], ["Si", 0.5, 0.1667, 0.1063], ["Si", 0.6667, 0.5, 0.1063], ["Si", 0.8333, 0.8333, 0.1063], ["Si", 0.6667, 1.0, 0.1063], ["Si", 0.8333, 0.3333, 0.1063], ["Si", 0.0, 0.6667, 0.1063], ["Si", 0.0, 0.1667, 0.1063], ["C", 0.1667, 0.6667, 0.1196], ["C", 0.3333, 0.0, 0.1196], ["C", 0.1667, 0.1667, 0.1196], ["C", 0.3333, 0.5, 0.1196], ["C", 0.5, 0.8333, 0.1196], ["C", 0.5, 0.3333, 0.1196], ["C", 0.6667, 0.6667, 0.1196], ["C", 0.8333, 0.0, 0.1196], ["C", 0.6667, 0.1667, 0.1196], ["C", 0.8333, 0.5, 0.1196], ["C", 0.0, 0.8333, 0.1196], ["C", 0.0, 0.3333, 0.1196], ["Si", 0.1667, 0.6667, 0.1595], ["Si", 0.3333, 0.0, 0.1595], ["Si", 0.1667, 0.1667, 0.1595], ["Si", 0.3333, 0.5, 0.1595], ["Si", 0.5, 0.8333, 0.1595], ["Si", 0.5, 0.3333, 0.1595], ["Si", 0.6667, 0.6667, 0.1595], ["Si", 0.8333, 0.0, 0.1595], ["Si", 0.6667, 0.1667, 0.1595], ["Si", 0.8333, 0.5, 0.1595], ["Si", 0.0, 0.8333, 0.1595], ["Si", 0.0, 0.3333, 0.1595], ["C", 1.0, 0.5, 0.1726], ["C", 0.1667, 0.8333, 0.1726], ["C", 0.0, 0.0, 0.1726], ["C", 0.1667, 0.3333, 0.1726], ["C", 0.3333, 0.6667, 0.1726], ["C", 0.3333, 0.1667, 0.1726], ["C", 0.5, 0.5, 0.1726], ["C", 0.6667, 0.8333, 0.1726], ["C", 0.5, 1.0, 0.1726], ["C", 0.6667, 0.3333, 0.1726], ["C", 0.8333, 0.6667, 0.1726], ["C", 0.8333, 0.1667, 0.1726], ["Si", 1.0, 0.5, 0.2126], ["Si", 0.1667, 0.8333, 0.2126], ["Si", 0.0, 0.0, 0.2126], ["Si", 0.1667, 0.3333, 0.2126], ["Si", 0.3333, 0.6667, 0.2126], ["Si", 0.3333, 0.1667, 0.2126], ["Si", 0.5, 0.5, 0.2126], ["Si", 0.6667, 0.8333, 0.2126], ["Si", 0.5, 1.0, 0.2126], ["Si", 0.6667, 0.3333, 0.2126], ["Si", 0.8333, 0.6667, 0.2126], ["Si", 0.8333, 0.1667, 0.2126], ["C", 0.1667, 0.6667, 0.2259], ["C", 0.3333, 0.0, 0.2259], ["C", 0.1667, 0.1667, 0.2259], ["C", 0.3333, 0.5, 0.2259], ["C", 0.5, 0.8333, 0.2259], ["C", 0.5, 0.3333, 0.2259], ["C", 0.6667, 0.6667, 0.2259], ["C", 0.8333, 0.0, 0.2259], ["C", 0.6667, 0.1667, 0.2259], ["C", 0.8333, 0.5, 0.2259], ["C", 0.0, 0.8333, 0.2259], ["C", 0.0, 0.3333, 0.2259], ["H", 0.1667, 0.6667, 0.2485], ["H", 0.3333, 0.0, 0.2485], ["H", 0.1667, 0.1667, 0.2485], ["H", 0.3333, 0.5, 0.2485], ["H", 0.5, 0.8333, 0.2485], ["H", 0.5, 0.3333, 0.2485], ["H", 0.6667, 0.6667, 0.2485], ["H", 0.8333, 0.0, 0.2485], ["H", 0.6667, 0.1667, 0.2485], ["H", 0.8333, 0.5, 0.2485], ["H", 0.0, 0.8333, 0.2485], ["H", 0.0, 0.3333, 0.2485], ["O", 0.512, 0.1089, 0.9105], ["O", 0.437, 0.0671, 0.8148], ["P", 0.9982, 0.3468, 0.6252], ["Sn", 0.9629, 0.8459, 0.8712], ["Sn", 0.5034, 0.3656, 0.636], ["O", 0.8364, 0.148, 0.8235], ["O", 0.682, 0.3235, 0.9655], ["O", 0.8891, 0.0314, 0.657], ["O", 0.1226, 0.8013, 0.6145], ["O", 0.7382, 0.0535, 0.7053], ["O", 0.5545, 0.9829, 0.8528], ["O", 0.9541, 0.4215, 0.7273], ["O", 0.7504, 0.287, 0.6845], ["O", 0.8742, 0.1801, 0.9667], ["O", 0.1821, 0.8366, 0.9647], ["Sn", 0.918, 0.7505, 0.795], ["O", 0.2675, 0.9617, 0.6747], ["O", 0.9166, 0.9482, 0.8049], ["Sn", 0.4809, 0.6654, 0.9407], ["O", 0.3699, 0.0045, 0.7604], ["O", 0.8205, 0.4881, 0.7629], ["O", 0.6109, 0.8084, 0.809], ["O", 0.6078, 0.81, 0.7557], ["Sn", 0.8346, 0.4992, 0.937], ["P", 0.3084, 0.6871, 0.6903], ["O", 0.3437, 0.2, 0.613], ["O", 0.8885, 0.6274, 0.707], ["O", 0.5992, 0.7674, 0.661], ["O", 0.9327, 0.8869, 0.707], ["P", 0.9835, 0.7301, 0.6332], ["P", 0.0009, 0.0067, 0.6459], ["O", 0.6204, 0.6761, 0.9112], ["O", 0.3782, 0.0639, 0.8659], ["P", 0.6811, 0.4419, 0.7835], ["O", 0.0066, 0.5185, 0.9651], ["O", 0.6459, 0.7065, 0.7087], ["O", 0.2901, 0.8366, 0.836], ["O", 0.1851, 0.3441, 0.966], ["P", 0.3583, 0.0515, 0.9003], ["O", 0.4202, 0.236, 0.6682], ["Sn", 0.2725, 0.272, 0.9368], ["O", 0.6286, 0.0178, 0.7835], ["P", 0.0855, 0.052, 0.8142], ["O", 0.5284, 0.0106, 0.9649], ["O", 0.8204, 0.6414, 0.9642], ["O", 0.0213, 0.0179, 0.6132], ["Sn", 0.9216, 0.1571, 0.7868], ["O", 0.6739, 0.8731, 0.6114], ["Sn", 0.7729, 0.9097, 0.7268], ["O", 0.0023, 0.4803, 0.6104], ["Sn", 0.6712, 0.1519, 0.9378], ["O", 0.3585, 0.6884, 0.6125], ["O", 0.5566, 0.5, 0.8693], ["Sn", 0.1932, 0.7139, 0.934], ["O", 0.2962, 0.1499, 0.9059], ["O", 0.647, 0.4556, 0.9161], ["O", 0.559, 0.5163, 0.6699], ["O", 0.3892, 0.5945, 0.6912], ["P", 0.5646, 0.5183, 0.9], ["O", 0.9662, 0.6127, 0.6526], ["O", 0.7983, 0.893, 0.8687], ["O", 0.1055, 0.0531, 0.8453], ["Sn", 0.9364, 0.4794, 0.6877], ["P", 0.9195, 0.0946, 0.9438], ["O", 0.5299, 0.1013, 0.7083], ["P", 0.5557, 0.6471, 0.682], ["O", 0.0681, 0.6996, 0.7835], ["O", 0.8633, 0.2088, 0.6127], ["O", 0.0517, 0.1762, 0.925], ["O", 0.9358, 0.7356, 0.8352], ["Sn", 0.5138, 0.8609, 0.6364], ["O", 0.0057, 0.6385, 0.9149], ["O", 0.9578, 0.3573, 0.777], ["O", 0.6884, 0.3346, 0.8044], ["P", 0.8662, 0.3723, 0.754], ["O", 0.1155, 0.8244, 0.7284], ["O", 0.1332, 0.3401, 0.6132], ["O", 0.3242, 0.6657, 0.9677], ["O", 0.4808, 0.9944, 0.6121], ["O", 0.1556, 0.9805, 0.7967], ["P", 0.657, 0.1186, 0.6897], ["O", 0.1193, 0.1979, 0.8009], ["O", 0.9977, 0.3647, 0.6562], ["O", 0.6412, 0.8164, 0.9657], ["P", 0.2771, 0.1087, 0.6782], ["O", 0.7221, 0.2329, 0.7498], ["P", 0.4201, 0.9851, 0.8434], ["O", 0.2551, 0.8957, 0.9067], ["O", 0.3911, 0.7781, 0.7829], ["O", 0.7046, 0.5853, 0.7938], ["O", 0.9822, 0.8501, 0.652], ["O", 0.851, 0.6772, 0.6131], ["Sn", 0.5551, 0.1596, 0.7782], ["O", 0.8781, 0.7668, 0.7517], ["O", 0.3519, 0.7006, 0.9154], ["O", 0.5419, 0.3444, 0.7667], ["Sn", 0.7226, 0.9544, 0.8397], ["O", 0.9623, 0.0021, 0.9639], ["O", 0.7807, 0.0296, 0.9267], ["Sn", 0.3228, 0.9623, 0.7184], ["O", 0.3985, 0.4464, 0.9141], ["O", 0.4849, 0.5058, 0.9656], ["P", 0.9555, 0.7729, 0.7232], ["O", 0.2648, 0.1244, 0.71], ["O", 0.6612, 0.3548, 0.6146], ["P", 0.5563, 0.8498, 0.7824], ["O", 0.3617, 0.793, 0.7153], ["O", 0.5016, 0.5146, 0.6123], ["O", 0.8215, 0.321, 0.9196], ["O", 0.1545, 0.1131, 0.6595], ["O", 0.1499, 0.578, 0.693], ["O", 0.3279, 0.1685, 0.9645], ["Sn", 0.2563, 0.8553, 0.7936], ["O", 0.6057, 0.0464, 0.6612], ["O", 0.3401, 0.7668, 0.6627], ["O", 0.9092, 0.073, 0.7503]]}, "structure_after_r2scan": {"lattice_angstrom": [[9.228, 5.328, 0.0], [-9.228, 5.328, 0.0], [0.0, 0.0, 47.372]], "sites_fractional": [["Si", 0.0004, 0.4962, 0.576], ["Si", 0.1606, 0.8254, 0.5798], ["Si", 0.0034, 0.0018, 0.5792], ["Si", 0.1646, 0.3342, 0.5776], ["Si", 0.3399, 0.6691, 0.5789], ["Si", 0.335, 0.1693, 0.5794], ["Si", 0.4983, 0.4986, 0.5791], ["Si", 0.6669, 0.8369, 0.579], ["Si", 0.497, 0.995, 0.5801], ["Si", 0.6637, 0.3325, 0.5801], ["Si", 0.8331, 0.6645, 0.5785], ["Si", 0.834, 0.1681, 0.5778], ["C", 0.1677, 0.6655, 0.5658], ["C", 0.3286, 0.9964, 0.5673], ["C", 0.1669, 0.1676, 0.566], ["C", 0.3322, 0.4987, 0.5655], ["C", 0.5015, 0.8345, 0.5642], ["C", 0.5006, 0.3334, 0.565], ["C", 0.6674, 0.6671, 0.5665], ["C", 0.8374, 0.0022, 0.5661], ["C", 0.6651, 0.1657, 0.5667], ["C", 0.8329, 0.4985, 0.5657], ["C", 0.9991, 0.8329, 0.5662], ["C", 0.9993, 0.3313, 0.5633], ["Si", 0.1676, 0.6671, 0.5255], ["Si", 0.3321, 0.9987, 0.5263], ["Si", 0.1667, 0.167, 0.5256], ["Si", 0.3331, 0.4996, 0.5256], ["Si", 0.5003, 0.8337, 0.5253], ["Si", 0.5002, 0.3332, 0.5256], ["Si", 0.6666, 0.6665, 0.5259], ["Si", 0.8342, 0.0005, 0.5257], ["Si", 0.666, 0.1662, 0.526], ["Si", 0.8324, 0.4993, 0.5254], ["Si", 1.0, 0.8335, 0.5256], ["Si", 0.9999, 0.3327, 0.5244], ["C", 0.1667, 0.5, 0.5122], ["C", 0.3333, 0.8333, 0.5122], ["C", 0.1667, 1.0, 0.5122], ["C", 0.3333, 0.3333, 0.5122], ["C", 0.5, 0.6667, 0.5122], ["C", 0.5, 0.1667, 0.5122], ["C", 0.6667, 0.5, 0.5122], ["C", 0.8333, 0.8333, 0.5122], ["C", 0.6667, 1.0, 0.5122], ["C", 0.8333, 0.3333, 0.5122], ["C", 0.0, 0.6667, 0.5122], ["C", 0.0, 0.1667, 0.5122], ["Si", 0.1667, 0.5, 0.4722], ["Si", 0.3333, 0.8333, 0.4722], ["Si", 0.1667, 1.0, 0.4722], ["Si", 0.3333, 0.3333, 0.4722], ["Si", 0.5, 0.6667, 0.4722], ["Si", 0.5, 0.1667, 0.4722], ["Si", 0.6667, 0.5, 0.4722], ["Si", 0.8333, 0.8333, 0.4722], ["Si", 0.6667, 1.0, 0.4722], ["Si", 0.8333, 0.3333, 0.4722], ["Si", 0.0, 0.6667, 0.4722], ["Si", 0.0, 0.1667, 0.4722], ["C", 0.1667, 0.6667, 0.4589], ["C", 0.3333, 0.0, 0.4589], ["C", 0.1667, 0.1667, 0.4589], ["C", 0.3333, 0.5, 0.4589], ["C", 0.5, 0.8333, 0.4589], ["C", 0.5, 0.3333, 0.4589], ["C", 0.6667, 0.6667, 0.4589], ["C", 0.8333, 0.0, 0.4589], ["C", 0.6667, 0.1667, 0.4589], ["C", 0.8333, 0.5, 0.4589], ["C", 0.0, 0.8333, 0.4589], ["C", 0.0, 0.3333, 0.4589], ["Si", 0.1667, 0.6667, 0.419], ["Si", 0.3333, 0.0, 0.419], ["Si", 0.1667, 0.1667, 0.419], ["Si", 0.3333, 0.5, 0.419], ["Si", 0.5, 0.8333, 0.419], ["Si", 0.5, 0.3333, 0.419], ["Si", 0.6667, 0.6667, 0.419], ["Si", 0.8333, 0.0, 0.419], ["Si", 0.6667, 0.1667, 0.419], ["Si", 0.8333, 0.5, 0.419], ["Si", 0.0, 0.8333, 0.419], ["Si", 0.0, 0.3333, 0.419], ["C", 1.0, 0.5, 0.4059], ["C", 0.1667, 0.8333, 0.4059], ["C", 0.0, 0.0, 0.4059], ["C", 0.1667, 0.3333, 0.4059], ["C", 0.3333, 0.6667, 0.4059], ["C", 0.3333, 0.1667, 0.4059], ["C", 0.5, 0.5, 0.4059], ["C", 0.6667, 0.8333, 0.4059], ["C", 0.5, 1.0, 0.4059], ["C", 0.6667, 0.3333, 0.4059], ["C", 0.8333, 0.6667, 0.4059], ["C", 0.8333, 0.1667, 0.4059], ["Si", 1.0, 0.5, 0.3659], ["Si", 0.1667, 0.8333, 0.3659], ["Si", 0.0, 0.0, 0.3659], ["Si", 0.1667, 0.3333, 0.3659], ["Si", 0.3333, 0.6667, 0.3659], ["Si", 0.3333, 0.1667, 0.3659], ["Si", 0.5, 0.5, 0.3659], ["Si", 0.6667, 0.8333, 0.3659], ["Si", 0.5, 1.0, 0.3659], ["Si", 0.6667, 0.3333, 0.3659], ["Si", 0.8333, 0.6667, 0.3659], ["Si", 0.8333, 0.1667, 0.3659], ["C", 0.1667, 0.6667, 0.3526], ["C", 0.3333, 0.0, 0.3526], ["C", 0.1667, 0.1667, 0.3526], ["C", 0.3333, 0.5, 0.3526], ["C", 0.5, 0.8333, 0.3526], ["C", 0.5, 0.3333, 0.3526], ["C", 0.6667, 0.6667, 0.3526], ["C", 0.8333, 0.0, 0.3526], ["C", 0.6667, 0.1667, 0.3526], ["C", 0.8333, 0.5, 0.3526], ["C", 0.0, 0.8333, 0.3526], ["C", 0.0, 0.3333, 0.3526], ["H", 0.1667, 0.6667, 0.33], ["H", 0.3333, 0.0, 0.33], ["H", 0.1667, 0.1667, 0.33], ["H", 0.3333, 0.5, 0.33], ["H", 0.5, 0.8333, 0.33], ["H", 0.5, 0.3333, 0.33], ["H", 0.6667, 0.6667, 0.33], ["H", 0.8333, 0.0, 0.33], ["H", 0.6667, 0.1667, 0.33], ["H", 0.8333, 0.5, 0.33], ["H", 0.0, 0.8333, 0.33], ["H", 0.0, 0.3333, 0.33], ["Si", 0.9987, 0.5063, 0.9983], ["Si", 0.1658, 0.8366, 0.9986], ["Si", 0.9899, 0.0001, 0.9993], ["Si", 0.1703, 0.3384, 0.9994], ["Si", 0.3267, 0.6678, 0.0032], ["Si", 0.3296, 0.1679, 0.9982], ["Si", 0.4959, 0.5038, 0.9991], ["Si", 0.6562, 0.829, 0.9996], ["Si", 0.5035, 0.0023, 0.0], ["Si", 0.6645, 0.3331, 0.9998], ["Si", 0.826, 0.6624, 0.9978], ["Si", 0.8386, 0.1713, 0.0016], ["C", 0.1607, 0.6695, 0.0139], ["C", 0.3338, 0.0031, 0.0119], ["C", 0.1616, 0.1655, 0.0122], ["C", 0.3319, 0.5023, 0.0145], ["C", 0.4957, 0.8343, 0.0145], ["C", 0.4971, 0.3348, 0.012], ["C", 0.6647, 0.6671, 0.013], ["C", 0.8267, 0.999, 0.0133], ["C", 0.6695, 0.1698, 0.0134], ["C", 0.831, 0.5001, 0.0127], ["C", 0.9955, 0.8344, 0.0109], ["C", 0.003, 0.3402, 0.0125], ["Si", 0.1647, 0.6669, 0.0533], ["Si", 0.3333, 0.0005, 0.0524], ["Si", 0.1656, 0.166, 0.0525], ["Si", 0.3333, 0.5, 0.0535], ["Si", 0.4995, 0.8336, 0.0535], ["Si", 0.4994, 0.3338, 0.0524], ["Si", 0.6662, 0.6663, 0.0526], ["Si", 0.8318, 0.9992, 0.0531], ["Si", 0.6673, 0.1672, 0.0532], ["Si", 0.833, 0.5, 0.0526], ["Si", 0.9989, 0.8335, 0.0521], ["Si", 0.001, 0.3354, 0.0528], ["C", 0.1667, 0.5, 0.0663], ["C", 0.3333, 0.8333, 0.0663], ["C", 0.1667, 1.0, 0.0663], ["C", 0.3333, 0.3333, 0.0663], ["C", 0.5, 0.6667, 0.0663], ["C", 0.5, 0.1667, 0.0663], ["C", 0.6667, 0.5, 0.0663], ["C", 0.8333, 0.8333, 0.0663], ["C", 0.6667, 1.0, 0.0663], ["C", 0.8333, 0.3333, 0.0663], ["C", 0.0, 0.6667, 0.0663], ["C", 0.0, 0.1667, 0.0663], ["Si", 0.1667, 0.5, 0.1063], ["Si", 0.3333, 0.8333, 0.1063], ["Si", 0.1667, 1.0, 0.1063], ["Si", 0.3333, 0.3333, 0.1063], ["Si", 0.5, 0.6667, 0.1063], ["Si", 0.5, 0.1667, 0.1063], ["Si", 0.6667, 0.5, 0.1063], ["Si", 0.8333, 0.8333, 0.1063], ["Si", 0.6667, 1.0, 0.1063], ["Si", 0.8333, 0.3333, 0.1063], ["Si", 0.0, 0.6667, 0.1063], ["Si", 0.0, 0.1667, 0.1063], ["C", 0.1667, 0.6667, 0.1196], ["C", 0.3333, 0.0, 0.1196], ["C", 0.1667, 0.1667, 0.1196], ["C", 0.3333, 0.5, 0.1196], ["C", 0.5, 0.8333, 0.1196], ["C", 0.5, 0.3333, 0.1196], ["C", 0.6667, 0.6667, 0.1196], ["C", 0.8333, 0.0, 0.1196], ["C", 0.6667, 0.1667, 0.1196], ["C", 0.8333, 0.5, 0.1196], ["C", 0.0, 0.8333, 0.1196], ["C", 0.0, 0.3333, 0.1196], ["Si", 0.1667, 0.6667, 0.1595], ["Si", 0.3333, 0.0, 0.1595], ["Si", 0.1667, 0.1667, 0.1595], ["Si", 0.3333, 0.5, 0.1595], ["Si", 0.5, 0.8333, 0.1595], ["Si", 0.5, 0.3333, 0.1595], ["Si", 0.6667, 0.6667, 0.1595], ["Si", 0.8333, 0.0, 0.1595], ["Si", 0.6667, 0.1667, 0.1595], ["Si", 0.8333, 0.5, 0.1595], ["Si", 0.0, 0.8333, 0.1595], ["Si", 0.0, 0.3333, 0.1595], ["C", 1.0, 0.5, 0.1726], ["C", 0.1667, 0.8333, 0.1726], ["C", 0.0, 0.0, 0.1726], ["C", 0.1667, 0.3333, 0.1726], ["C", 0.3333, 0.6667, 0.1726], ["C", 0.3333, 0.1667, 0.1726], ["C", 0.5, 0.5, 0.1726], ["C", 0.6667, 0.8333, 0.1726], ["C", 0.5, 1.0, 0.1726], ["C", 0.6667, 0.3333, 0.1726], ["C", 0.8333, 0.6667, 0.1726], ["C", 0.8333, 0.1667, 0.1726], ["Si", 1.0, 0.5, 0.2126], ["Si", 0.1667, 0.8333, 0.2126], ["Si", 0.0, 0.0, 0.2126], ["Si", 0.1667, 0.3333, 0.2126], ["Si", 0.3333, 0.6667, 0.2126], ["Si", 0.3333, 0.1667, 0.2126], ["Si", 0.5, 0.5, 0.2126], ["Si", 0.6667, 0.8333, 0.2126], ["Si", 0.5, 1.0, 0.2126], ["Si", 0.6667, 0.3333, 0.2126], ["Si", 0.8333, 0.6667, 0.2126], ["Si", 0.8333, 0.1667, 0.2126], ["C", 0.1667, 0.6667, 0.2259], ["C", 0.3333, 0.0, 0.2259], ["C", 0.1667, 0.1667, 0.2259], ["C", 0.3333, 0.5, 0.2259], ["C", 0.5, 0.8333, 0.2259], ["C", 0.5, 0.3333, 0.2259], ["C", 0.6667, 0.6667, 0.2259], ["C", 0.8333, 0.0, 0.2259], ["C", 0.6667, 0.1667, 0.2259], ["C", 0.8333, 0.5, 0.2259], ["C", 0.0, 0.8333, 0.2259], ["C", 0.0, 0.3333, 0.2259], ["H", 0.1667, 0.6667, 0.2485], ["H", 0.3333, 0.0, 0.2485], ["H", 0.1667, 0.1667, 0.2485], ["H", 0.3333, 0.5, 0.2485], ["H", 0.5, 0.8333, 0.2485], ["H", 0.5, 0.3333, 0.2485], ["H", 0.6667, 0.6667, 0.2485], ["H", 0.8333, 0.0, 0.2485], ["H", 0.6667, 0.1667, 0.2485], ["H", 0.8333, 0.5, 0.2485], ["H", 0.0, 0.8333, 0.2485], ["H", 0.0, 0.3333, 0.2485], ["O", 0.4669, 0.0399, 0.9156], ["O", 0.4684, 0.9945, 0.8179], ["P", 0.9979, 0.3384, 0.6249], ["Sn", 0.9947, 0.7845, 0.8769], ["Sn", 0.499, 0.3418, 0.6359], ["O", 0.8372, 0.0561, 0.832], ["O", 0.6694, 0.3233, 0.9649], ["O", 0.9097, 0.0281, 0.6602], ["O", 0.1198, 0.7851, 0.6156], ["O", 0.736, 0.9979, 0.7094], ["O", 0.5626, 0.9188, 0.8616], ["O", 0.9752, 0.3672, 0.7312], ["O", 0.7637, 0.2399, 0.6906], ["O", 0.8653, 0.1811, 0.9657], ["O", 0.1699, 0.8381, 0.9642], ["Sn", 0.9341, 0.6726, 0.8032], ["O", 0.2761, 0.9274, 0.6764], ["O", 0.9364, 0.8639, 0.8112], ["Sn", 0.4628, 0.6699, 0.943], ["O", 0.3826, 0.9428, 0.7636], ["O", 0.8467, 0.4208, 0.77], ["O", 0.627, 0.7463, 0.816], ["O", 0.6216, 0.7346, 0.7625], ["Sn", 0.794, 0.4959, 0.9352], ["P", 0.3134, 0.652, 0.691], ["O", 0.339, 0.1843, 0.6133], ["O", 0.8956, 0.569, 0.7137], ["O", 0.5989, 0.737, 0.6613], ["O", 0.9279, 0.8215, 0.7154], ["P", 0.9814, 0.7101, 0.6347], ["P", 0.0115, 0.9932, 0.6473], ["O", 0.589, 0.6886, 0.9112], ["O", 0.4074, 0.0398, 0.8659], ["P", 0.7053, 0.3675, 0.7899], ["O", 0.9985, 0.5233, 0.9627], ["O", 0.6418, 0.6671, 0.7092], ["O", 0.3004, 0.7869, 0.8434], ["O", 0.1811, 0.3426, 0.9654], ["P", 0.3451, 0.0344, 0.8982], ["O", 0.4325, 0.2014, 0.668], ["Sn", 0.2668, 0.2695, 0.9357], ["O", 0.6533, 0.9537, 0.7868], ["P", 0.0977, 0.981, 0.8207], ["O", 0.5296, 0.0085, 0.9662], ["O", 0.8127, 0.6427, 0.9638], ["O", 0.0269, 0.0083, 0.6146], ["Sn", 0.9168, 0.0775, 0.794], ["O", 0.6748, 0.8591, 0.6124], ["Sn", 0.7687, 0.8542, 0.7308], ["O", 0.0003, 0.4721, 0.611], ["Sn", 0.6583, 0.1473, 0.9379], ["O", 0.3578, 0.6764, 0.6123], ["O", 0.5417, 0.5483, 0.8665], ["Sn", 0.1601, 0.6913, 0.9379], ["O", 0.3166, 0.1579, 0.9027], ["O", 0.6288, 0.4733, 0.9108], ["O", 0.5626, 0.4851, 0.67], ["O", 0.3896, 0.5559, 0.6909], ["P", 0.5384, 0.5357, 0.8975], ["O", 0.9655, 0.598, 0.6555], ["O", 0.8327, 0.8297, 0.8773], ["O", 0.1122, 0.9752, 0.8526], ["Sn", 0.9448, 0.4359, 0.6914], ["P", 0.9133, 0.0948, 0.9436], ["O", 0.5396, 0.062, 0.714], ["P", 0.5566, 0.6149, 0.6817], ["O", 0.0939, 0.6418, 0.7915], ["O", 0.8628, 0.2001, 0.6131], ["O", 0.0464, 0.1726, 0.9244], ["O", 0.9602, 0.6595, 0.8445], ["Sn", 0.512, 0.8374, 0.637], ["O", 0.9693, 0.6559, 0.9118], ["O", 0.9757, 0.2804, 0.7809], ["O", 0.7066, 0.2518, 0.809], ["P", 0.8905, 0.3069, 0.7578], ["O", 0.127, 0.7772, 0.7328], ["O", 0.1335, 0.3337, 0.6134], ["O", 0.3103, 0.6657, 0.969], ["O", 0.4882, 0.9829, 0.6139], ["O", 0.1952, 0.9388, 0.8046], ["P", 0.662, 0.0733, 0.6944], ["O", 0.1143, 0.1235, 0.8096], ["O", 0.9984, 0.3502, 0.6563], ["O", 0.6338, 0.8165, 0.9659], ["P", 0.2906, 0.077, 0.6792], ["O", 0.745, 0.1696, 0.753], ["P", 0.4378, 0.9317, 0.8488], ["O", 0.2032, 0.8856, 0.8997], ["O", 0.4108, 0.7205, 0.7897], ["O", 0.728, 0.506, 0.8032], ["O", 0.9802, 0.8329, 0.6532], ["O", 0.8504, 0.6607, 0.6142], ["Sn", 0.5732, 0.0904, 0.7795], ["O", 0.8959, 0.6936, 0.7602], ["O", 0.3152, 0.6885, 0.9167], ["O", 0.5674, 0.2817, 0.7721], ["Sn", 0.7198, 0.869, 0.8506], ["O", 0.9548, 0.0027, 0.9637], ["O", 0.7765, 0.0345, 0.9254], ["Sn", 0.3276, 0.9226, 0.7203], ["O", 0.3773, 0.4433, 0.9112], ["O", 0.4785, 0.5082, 0.9648], ["P", 0.9624, 0.7136, 0.7305], ["O", 0.2797, 0.0906, 0.7114], ["O", 0.6596, 0.3403, 0.6146], ["P", 0.5747, 0.784, 0.7886], ["O", 0.3753, 0.7592, 0.7158], ["O", 0.4951, 0.495, 0.6133], ["O", 0.7847, 0.3217, 0.9168], ["O", 0.1685, 0.0867, 0.6613], ["O", 0.1559, 0.5461, 0.6964], ["O", 0.3235, 0.1682, 0.9636], ["Sn", 0.2814, 0.8042, 0.7991], ["O", 0.6035, 0.0056, 0.6659], ["O", 0.337, 0.7284, 0.6634], ["O", 0.9097, 0.9961, 0.7574]]}, "definitions": "The barrier for holes is the channel's valence edge less the insulator's, and that for electrons is the insulator's conduction edge less the channel's. By our own rule, the glass's valence edge passes over one filled level for every 20 anions, which in oxides usually puts it 0.2 to 0.7 eV under the highest, and with nitrogen can put it further. Its conduction edge passes over up to as many empty levels that are spread over fewer than ten atoms.", "run_times": ["r²SCAN and HSE06 on the channel's crystal (8 atoms): 8 s on 16 vCPUs (Intel Xeon).", "melt, quench and vibrations of the glass with PET-MAD, 6 runs (104 atoms): 1,321 to 2,279 s each on 4 vCPUs (AMD EPYC, Intel Xeon).", "r²SCAN relaxation of the glass in the DFT code, 6 runs (104 atoms): 208 to 545 s each on 16 vCPUs (AMD EPYC, Intel Xeon).", "levels of the glass in the DFT code, once with HSE06 and twice with dielectric-dependent PBE0, 6 runs (104 atoms): 262 to 427 s each on 16 vCPUs (AMD EPYC, Intel Xeon).", "melt and quench of the insulator on the channel with PET-MAD, 10 runs (284 atoms): 820 to 1,860 s each on 16 vCPUs (AMD EPYC, Intel Xeon).", "r²SCAN relaxation of the stack in the DFT code, 10 runs (380 atoms): 217 to 698 s each on 16 vCPUs (AMD EPYC, Intel Xeon)."]}